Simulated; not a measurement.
{"formula": "SrHfO3", "space_group": "Cmcm", "property": "quasiparticle band gap", "method": {"name": "G₀W₀ from r²SCAN, without phonons or spin–orbit coupling, but for the values that name the coupling", "program": "dft", "known_error": "In our tests on 47 oxides of early transition metals, G₀W₀ from r²SCAN was nearly always too wide: by 0.3 eV on average against ten band gaps, and by 1.2 against 37 edges of absorption. With Ti, V or Cr that is probably partly because our basis is incomplete."}, "notes": ["For the gap with spin–orbit coupling, each band edge is moved as the coupling moves it in r²SCAN.", "Excitons absorb light below this gap: by some tens of meV in a covalent semiconductor, by up to several tenths of an eV in an oxide, and by 1 to 4 eV where molecular ions or separate groups, such as NO₂⁻ or VO₄³⁻, hold them.", "The DFT code gives the quasiparticle levels, and our own scripts extrapolate them in plane waves and k-points and interpolate them onto a denser mesh of k-points.", "Coordinates of k are in the reciprocal axes of the conventional cell."], "caution": "Some of these results are doubtful; see the notes after them.", "values": {"band_gap_eV": 6.33, "gap_type": "direct, or nearly so", "valence_top_at": "Γ", "conduction_bottom_at": "Γ", "least_direct_gap_eV": 6.33, "numerical_error_eV": 0.1, "quasiparticle_weight_at_valence_top": 0.77, "quasiparticle_weight_at_conduction_bottom": 0.84, "gap_between_the_same_states_in_r²SCAN_eV": 4.62, "gap_between_the_same_states_with_bare_exchange_eV": 14.6, "band_gap_with_spin_orbit_eV": 6.29, "least_direct_gap_with_spin_orbit_eV": 6.29}, "measured": ["Measured on SrHfO3 (cubic perovskite, Pm-3m): band gap 6.1 eV.", "Measured on SrHfO3 (Pnma): band gap 6.1 eV (film, spectroscopic ellipsometry)."], "structure": {"cell": {"a": 8.13, "b": 8.225, "c": 8.183}, "sites": [["Sr", "4c", 0, 0.0065, 0.25], ["Sr", "4c", 0, 0.51, 0.25], ["Hf", "8d", 0.25, 0.25, 0], ["O", "8e", 0.2143, 0, 0], ["O", "8f", 0, 0.2832, 0.0434], ["O", "8g", 0.2053, 0.746, 0.25]], "relaxed_in": "r²SCAN", "starting_structure": "a calculated one from the Materials Project"}, "ground_state": {"method": "r²SCAN", "program": "dft", "energy_above_hull_meV_per_atom": 0, "band_gap_eV": 4.58, "band_gap_with_spin_orbit_eV": 4.54, "magnetic_order": "none"}, "notes_on_the_results": {"notes": ["Other k-points, in another valley or along a flat band, lie so near an edge in energy that whether the gap is direct is too close to tell. Taken at face value, the valence band is about as high at the zone-boundary point k = (0, 1, 0) as at Γ.", "In r²SCAN the valence-band top is at a point near k = (0.33, 0, 0), where G₀W₀'s band is too near its own top to tell which is higher.", "On 27 k-points, with the screening and the empty bands cut off at 100 eV, G₀W₀'s gap is an unconverged 5.88 eV. Extrapolating the mesh, from 8 and 27 points, changes that by −0.01 eV. Extrapolating the basis, by runs with harder PAW files and cutoffs of up to 260 eV on a coarser mesh, and by a remainder that is fitted to higher cutoffs in small cells, changes it by +0.45 eV. The numerical error is about ±0.10 eV, mostly from the basis."]}, "run_times": {"this_property": ["G₀W₀@r²SCAN quasiparticle energies with their ground state, 4 runs (20 atoms): from 17 s (2 k-points, 729 bands, 100 eV screening cutoff) to 64 s (2 k-points, 1,425 bands, 165 eV screening cutoff) on 4 vCPUs (AMD EPYC), summing to 2.7 min.", "G₀W₀@r²SCAN quasiparticle energies with their ground state, 2 runs (20 atoms): 32 s (3×3×3 k-mesh, 729 bands, 100 eV screening cutoff) and 53 s (2 k-points, 2,713 bands, 260 eV screening cutoff) on 16 vCPUs (AMD EPYC).", "r²SCAN single point with band energies, 2 runs (20 atoms, 32 k-points): 12 s (bands at 1 k-point) and 13 s (bands at 9 k-points) on 4 vCPUs (AMD EPYC).", "r²SCAN+SOC single point with band energies (20 atoms, 32 k-points, with a search for the band edges over many further k-points): 20 s on 16 vCPUs (AMD EPYC).", "Together these used 40 vCPU-minutes."]}}